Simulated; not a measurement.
{"material": "amorphous Ge₃₂As₂₄Te₄₄", "family": "selector and phase-change alloys", "design": {"base": "Te", "second": "As", "second_percent": 24, "third": "Ge", "third_percent": 32, "fourth": null, "fourth_percent": 0}, "nominal_atomic_percent": {"As": 24.0, "Ge": 32.0, "Te": 44.0}, "method": "One cell of this glass, which learned potentials quenched from the melt and DFT then relaxed. One cell's values scatter about the glass's. The melts were cooled under a load, which was chosen to bring six trial glasses near their measured densities. So fast a quench leaves more disorder than a real glass has, and the composition may really crystallise or unmix. VASP then calculated the cells in r²SCAN+rVV10 at one k-point, without spin. A learned potential proposes how the ions follow a strain or a field, and directions in which it slides are pinned. That can leave one cell's modulus a fifth too high. The moduli are Voigt's averages, an upper bound. Neighbours are counted within 0.4 Å of the sum of their covalent radii but not across four-membered rings, and their means are over the atoms. The mean bond length averages each kind of bond's median. The formation energy is from the elements' crystals and molecules, with no correction. The electrons' responses are plain r²SCAN's. The spectrum is of independent electrons on a finer mesh, with the empty bands raised by HSE06's shift. Tauc's line is fitted where α is 100,000 to 400,000 per cm. The index is at 1550 nm, from that spectrum alone. The index leaves out the defects' absorption, below the Tauc gap or under 0.25 eV in r²SCAN. A nearly gapless cell's index can be a fifth from the others'.", "check_against_measurements": {"summary": "Against measurements on chalcogenide films and glasses, this method's mean error, and its root-mean-square error in a change, were: density 3% low and 4% (32 cases, and 1 with no value); Young's modulus 14% low and 20% (32 cases); index 7% high and 11% (18 cases); dielectric constant κ 4% high and 24% (8 cases, and 2 with no value); Tauc gap 22% low and 29% (27 cases). Over amorphous materials of all sorts, they were 1% high and 2% for 50 bond lengths, and 1% high and 13% for 53 coordination numbers. Between like materials the Tauc gap did no better than predicting no change. There were too few cases to judge dielectric constant κ. No formation energy or thermal conductivity was compared.", "properties": {"density": {"bar": "met", "least_change_taken_as_resolved": "10%"}, "Young's modulus": {"bar": "missed, with an error in a change of 20%, against a bar of 13% and 44% for predicting no change", "least_change_taken_as_resolved": "22%"}, "refractive index": {"bar": "missed, with an error in a change of 11%, against a bar of 3.5% and 22% for predicting no change", "least_change_taken_as_resolved": "13%"}, "mean bond length": {"bar": "missed, with an error in a change of 2.7% among films, against a bar of 2% and 22% for predicting no change", "least_change_taken_as_resolved": "4%"}, "mean coordination number": {"bar": "missed, with an error in a change of 13% (15% among films), against a bar of 10% and 69% for predicting no change", "least_change_taken_as_resolved": "17%"}}, "failed": {"Tauc gap, between like materials": "an error in a change of 29%, against a bar of 9% and 24% for predicting no change"}}, "atoms_in_the_cell": {"As": 24, "Ge": 32, "Te": 44}, "density_g_per_cm3": 5.278, "youngs_modulus_gpa": 27.798, "mean_coordination": 2.88, "mean_bond_length_angstrom": 2.582, "formation_energy_ev_per_atom": 0.074, "static_dielectric_constant": 22.412, "refractive_index": 4.423, "tauc_gap_ev": 0.488, "bulk_modulus_gpa": 20.295, "shear_modulus_gpa": 10.929, "electronic_dielectric_constant": 15.277, "hse06_gap_between_levels_at_gamma_ev": 0.477, "failures": [], "structure_from_the_learned_potential": {"cubic_cell_side_angstrom": 14.544, "positions_angstrom": {"As": [[5.982, 7.138, 14.015], [1.813, 5.116, 1.855], [3.736, 4.391, 5.086], [2.232, 0.593, 7.283], [13.476, 14.346, 1.876], [7.773, 1.696, 9.546], [4.562, 12.976, 5.088], [5.062, 5.194, 3.099], [9.551, 13.129, 6.547], [13.816, 5.817, 8.552], [4.258, 12.459, 2.707], [4.429, 7.618, 3.057], [5.851, 3.319, 9.287], [11.909, 10.267, 5.915], [1.289, 10.859, 14.014], [11.719, 8.988, 10.014], [6.933, 3.383, 0.503], [9.549, 10.636, 6.405], [4.224, 2.013, 10.639], [11.375, 5.738, 5.449], [2.413, 12.199, 5.974], [3.613, 7.716, 13.477], [11.451, 6.003, 7.899], [8.456, 2.992, 11.551]], "Ge": [[13.044, 9.683, 8.012], [5.843, 11.039, 8.055], [2.755, 7.288, 1.23], [14.173, 5.152, 0.691], [11.165, 3.667, 8.674], [3.81, 8.733, 6.348], [7.585, 8.239, 12.457], [6.421, 8.185, 1.698], [4.323, 1.368, 0.267], [7.215, 5.488, 4.306], [14.333, 4.459, 12.786], [3.784, 0.765, 5.394], [6.754, 4.676, 11.186], [7.848, 1.555, 13.537], [3.658, 9.865, 8.556], [4.373, 6.254, 6.623], [9.243, 10.893, 0.202], [10.294, 5.285, 2.304], [13.169, 7.059, 10.545], [3.847, 0.097, 9.073], [13.478, 4.635, 4.653], [0.634, 9.969, 11.787], [11.767, 1.377, 12.02], [10.79, 3.475, 11.112], [11.329, 13.724, 2.857], [10.789, 14.304, 13.721], [2.327, 13.862, 2.354], [5.693, 4.718, 13.44], [1.743, 11.027, 9.738], [13.086, 2.113, 8.578], [1.837, 3.099, 7.47], [8.5, 10.912, 3.969]], "Te": [[11.984, 8.114, 4.459], [9.134, 12.567, 12.721], [12.984, 12.946, 14.267], [0.274, 12.737, 3.474], [3.828, 10.396, 14.041], [6.001, 9.96, 5.66], [7.972, 13.556, 4.478], [11.805, 5.556, 12.337], [6.972, 6.069, 6.845], [2.779, 13.092, 10.895], [14.335, 11.901, 8.255], [10.852, 11.126, 2.356], [5.948, 14.128, 1.623], [13.035, 7.536, 0.89], [0.349, 7.926, 7.459], [11.746, 13.996, 5.415], [1.025, 6.197, 4.2], [9.145, 2.615, 7.477], [9.734, 0.653, 1.398], [11.981, 0.024, 9.803], [2.186, 14.316, 14.382], [6.471, 10.412, 11.565], [13.857, 1.916, 13.396], [3.261, 5.732, 8.895], [6.795, 10.746, 1.174], [8.112, 10.343, 9.183], [0.854, 7.39, 11.818], [3.161, 4.499, 13.3], [4.579, 7.978, 10.095], [2.526, 1.722, 3.308], [9.792, 8.529, 13.805], [0.709, 9.083, 1.498], [8.457, 7.54, 3.161], [9.104, 4.747, 14.454], [6.109, 13.648, 8.192], [12.798, 3.554, 2.337], [8.234, 6.675, 10.477], [5.589, 2.597, 5.846], [5.585, 0.508, 12.416], [8.831, 3.524, 3.771], [14.09, 2.385, 6.026], [2.014, 9.883, 4.846], [12.676, 10.633, 11.784], [0.684, 2.685, 9.9]]}}, "structure_relaxed_by_dft": {"cubic_cell_side_angstrom": 14.523, "positions_angstrom": {"As": [[5.927, 7.1, 14.007], [1.66, 5.042, 1.968], [3.792, 4.341, 5.071], [2.176, 0.578, 7.321], [13.526, 14.328, 1.856], [7.811, 1.57, 9.542], [4.586, 12.925, 5.047], [5.105, 5.126, 3.102], [9.574, 13.366, 6.57], [13.776, 5.805, 8.484], [4.213, 12.476, 2.68], [4.378, 7.528, 3.077], [5.865, 3.172, 9.223], [11.948, 10.418, 5.902], [1.287, 10.841, 14.022], [11.692, 8.944, 9.976], [6.93, 3.361, 0.475], [9.612, 10.864, 6.415], [4.269, 1.968, 10.686], [11.213, 5.792, 5.484], [2.391, 12.13, 5.931], [3.557, 7.612, 13.479], [11.391, 6.077, 7.915], [8.461, 2.987, 11.474]], "Ge": [[13.038, 9.717, 8.009], [5.837, 11.011, 8.016], [2.701, 7.151, 1.258], [14.071, 5.134, 0.711], [11.116, 3.704, 8.594], [3.82, 8.664, 6.31], [7.469, 8.264, 12.444], [6.303, 8.267, 1.712], [4.31, 1.312, 0.13], [7.248, 5.512, 4.298], [14.284, 4.465, 12.782], [3.715, 0.681, 5.378], [6.72, 4.655, 11.101], [7.944, 1.591, 13.527], [3.659, 9.822, 8.524], [4.424, 6.198, 6.644], [9.161, 10.939, 0.263], [10.292, 5.291, 2.343], [13.153, 7.015, 10.525], [3.838, 0.09, 9.066], [13.318, 4.619, 4.722], [0.655, 9.94, 11.751], [11.75, 1.379, 11.918], [10.802, 3.478, 11.032], [11.404, 13.687, 2.85], [10.804, 14.3, 13.678], [2.291, 13.888, 2.35], [5.679, 4.692, 13.375], [1.795, 10.982, 9.738], [13.079, 2.185, 8.505], [1.916, 3.095, 7.536], [8.533, 11.03, 4.044]], "Te": [[11.806, 8.172, 4.537], [9.19, 12.516, 12.67], [12.993, 12.942, 14.236], [0.327, 12.772, 3.606], [3.817, 10.269, 14.087], [6.086, 9.871, 5.654], [8.045, 13.722, 4.452], [11.752, 5.562, 12.324], [7.023, 6.017, 6.847], [2.954, 12.981, 10.904], [14.382, 11.931, 8.293], [10.879, 11.098, 2.4], [5.956, 14.105, 1.61], [12.991, 7.574, 0.807], [0.336, 7.929, 7.43], [11.831, 14.056, 5.408], [0.832, 6.208, 4.244], [9.093, 2.601, 7.436], [9.707, 0.559, 1.433], [11.875, 0.07, 9.638], [2.165, 14.215, 14.307], [6.38, 10.452, 11.514], [13.882, 1.886, 13.28], [3.311, 5.623, 8.924], [6.702, 10.893, 1.234], [8.096, 10.446, 9.251], [0.886, 7.345, 11.75], [3.156, 4.366, 13.37], [4.599, 7.927, 10.075], [2.473, 1.767, 3.347], [9.681, 8.574, 13.776], [0.708, 9.032, 1.485], [8.372, 7.604, 3.125], [9.118, 4.712, 14.462], [6.064, 13.65, 8.081], [12.682, 3.539, 2.384], [8.21, 6.702, 10.488], [5.595, 2.484, 5.742], [5.703, 0.438, 12.357], [8.849, 3.517, 3.771], [14.196, 2.342, 6.019], [2.084, 9.852, 4.754], [12.626, 10.523, 11.808], [0.679, 2.667, 9.913]]}}, "run_times": ["melt and quench on a learned NEP in LAMMPS, and an anneal on PET-MAD-S 1.6, 6 runs (100 atoms): 793 to 1,106 s each on 4 vCPUs (AMD EPYC, Intel Xeon).", "r²SCAN+rVV10 relaxation in VASP, 6 runs (100 atoms): 591 to 1,660 s each on 16 vCPUs (AMD EPYC, Intel Xeon).", "r²SCAN response to a field in VASP, 3 runs (100 atoms): 2,751 to 4,836 s each on 16 vCPUs (AMD EPYC).", "r²SCAN+rVV10 force constants in VASP, 3 runs (100 atoms): 465 to 776 s each on 16 vCPUs (AMD EPYC, Intel Xeon).", "r²SCAN+rVV10 elastic constants in VASP, 6 runs (100 atoms): 606 to 1,729 s each on 16 vCPUs (AMD EPYC, Intel Xeon).", "HSE06 levels in VASP, 4 runs (100 atoms): 174 to 189 s each on 16 vCPUs (AMD EPYC, Intel Xeon).", "r²SCAN optical spectrum in VASP, 4 runs (100 atoms): 424 to 620 s each on 16 vCPUs (AMD EPYC).", "r²SCAN response to a field in VASP, with no result: 94 s on 16 vCPUs (AMD EPYC)."]}